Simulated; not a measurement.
{"formula": "CeRu4P12", "space_group": "Im-3", "property": "relaxed structure and formation energy", "method": {"name": "r²SCAN", "program": "dft", "known_error": "On compounds other than oxides and halides in our tests, it missed measured formation enthalpies by 0.06 eV per atom and volumes by 1.6% on average."}, "notes": ["A learned potential took the relaxation's first steps, and DFT finished it. No distortion of lower symmetry was looked for, except any that an order of spins or orbitals brings, so the crystal may be unstable against one.", "The hull is built from a list of measured and predicted phases of these elements, in the same method. Most of those were relaxed by a learned potential and then loosely by DFT, which in a few left the potential's cell as it was.", "In our tests the cohesive energies of 22 transition metals missed by 0.4 eV per atom on average, and a compound carries its elements' errors in proportion.", "The formation energy is relative to fcc Ce, hcp Ru and black P (measured enthalpies usually start from red P or else from white P, which lies higher).", "Our list of phases has no other structure of this formula, so none was compared.", "r²SCAN leaves the 4f electron of trivalent Ce at the Fermi level, which can make an insulator a metal. A partly filled 4f shell has several states in r²SCAN, and a calculation can end in one that is up to 0.1 eV per atom above the lowest.", "Its gap is called direct or indirect in the zone of the magnetic cell, which is twice as large as the crystal's primitive cell and folds its bands.", "In our tests on intermetallic compounds and pnictides of trivalent Ce, HSE06 narrowed the gap in over a third, and widened it in most others. So the gap in r²SCAN can be too wide as well as too narrow.", "r²SCAN can choose the wrong magnetic order, or give one to a crystal that really has none.", "The moment on Ce is the spin alone, without the orbital moment, which opposes the spin and is usually larger."], "caution": "Some of these results are doubtful; see the notes after them.", "structure": {"cell": {"a": 8.065}, "sites": [["Ce", "2a", 0, 0, 0], ["Ru", "8c", 0.25, 0.25, 0.25], ["P", "24g", 0, 0.1436, 0.3567]], "relaxed_in": "r²SCAN", "before_relaxation": {"source": "a calculated one from the Materials Project", "space_group": "Im-3", "cell": {"a": 8.055}, "sites": [["Ce", "2a", 0, 0, 0], ["Ru", "8c", 0.25, 0.25, 0.25], ["P", "24g", 0, 0.1433, 0.3565]]}}, "values": {"formation_energy_eV_per_atom": -0.773, "energy_above_hull_meV_per_atom": 0, "cohesive_energy_eV_per_atom": 4.88, "band_gap_eV": 0.41, "gap_is_direct": false, "least_direct_gap_eV": 0.51, "density_g_per_cm3": 5.8, "volume_Å3_per_atom": 15.43, "magnetic_order": "antiferromagnetic", "kind_of_order_is_decided_in_this_method": false, "net_moment_μB_per_formula_unit": 0.0, "dimensions_of_bonding": 3, "is_polar": false, "nearest_neighbours_Å": {"P–P": 2.31, "Ru–P": 2.35, "Ce–P": 3.1}, "neighbours": {"Ce": "12 P at 3.10 Å and 8 Ru at 3.49 Å", "Ru": "6 P at 2.35 Å and 2 Ce at 3.49 Å [RuP₆ octahedron, angles 82 to 98°]", "P": "2 P at 2.31 and 2.32 Å, 2 Ru at 2.35 Å and 1 Ce at 3.10 Å"}, "lowest_mixture_of_other_formulas": [{"formula": "RuP3", "space_group": "P-1", "share_of_atoms": 0.706, "formation_energy_eV_per_atom": -0.606, "structure_is_from": "the Materials Project"}, {"formula": "RuP2", "space_group": "Pnnm", "share_of_atoms": 0.176, "formation_energy_eV_per_atom": -0.69, "structure_is_from": "the Materials Project"}, {"formula": "CeP", "space_group": "Fm-3m", "share_of_atoms": 0.118, "formation_energy_eV_per_atom": -1.767, "structure_is_from": "the Materials Project"}], "energy_above_that_mixture_meV_per_atom": -16}, "measured": ["Measured: band gap 0.08 eV (filled skutterudite, NMR).", "Measured: band gap 0.09 eV (filled skutterudite, resistivity).", "Measured: optical gap 0.2 eV (filled skutterudite, optical)."], "notes_on_the_results": {"notes": ["Through its 12 P, Ce shares faces with 8 Ru. Through its 6 P, Ru shares faces with 2 Ce, and corners with 6 Ru (Ru–P–Ru 118°).", "The relaxed crystal is itself among the listed phases, one from the Materials Project, and the Materials Project or the COD lists a sample in its space group.", "The magnetic order is undecided, since the states that were compared may fill their orbitals differently."]}, "run_times": {"relaxation_and_ground_state": ["r²SCAN single point, 5 runs (17 atoms): from 11 s (5×5×5 k-mesh, light settings) to 2.1 min (108 k-points, spin-polarised, light settings) on 4 vCPUs (AMD EPYC), summing to 5.8 min.", "r²SCAN single point, 5 runs (spin-polarised): from 12 s (17 atoms, 6×6×6 k-mesh, light settings) to 3.1 min (34 atoms, 108 k-points, light settings) on 16 vCPUs (AMD EPYC), summing to 6.6 min.", "r²SCAN relaxation (17 atoms, 6×6×6 k-mesh, spin-polarised, 5 steps): 58 s on 16 vCPUs (AMD EPYC).", "r²SCAN single point with band energies, 2 runs (34 atoms, 5×5×5 k-mesh, spin-polarised): 2.9 min (bands at 13 k-points) and 3.4 min (bands at 32 k-points) on 16 vCPUs (AMD EPYC).", "Together these used 4.1 vCPU-hours."]}}